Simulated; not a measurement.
{"series": "Cd through sheets with a six-atom hole (one ring)", "what_changes": "the sheet", "about": "These values are gathered from the members' own records, and the series may have further members that aren't given here. A pair of members is compared in the methods that have both. The methods disagree on it if two put it in opposite orders, each by more than any stated margin, and it's otherwise too close to tell if one is within that margin. Signs are counted likewise. A percentage is null where the mean size is within the margin. Agreement between methods doesn't show that they're right.", "quantities": [{"quantity": "the barrier for one neutral atom to pass through, from where it lands on the upper face (0 where it falls into the opening; a low one can hide a deep trap, as it leaves out the energy to get away), in eV", "methods_and_checks": ["Plane-wave PAW DFT in our DFT code, on a neutral, free-standing sheet. r²SCAN+rVV10 (in TaS₂ and NbS₂, rev-vdW-DF2) relaxed the minima and paths, which the learned potential PET-MAD-S 1.6 proposed, and the other functionals are single points at its structures. The barriers are unchecked, as we found no measured one for a metal's passage through a known opening. Against related measurements, mostly on supported sheets or bulk crystals, r²SCAN+rVV10 missed two of our marks. Taking a top under the free atom's energy plus 0.3 eV as passable, it gave 4 of 5 reported outcomes (3 of them inferred with DFT's help), but not the only one that was blocked, Au at bilayer silica. For K on graphene it gave a binding 46% (0.46 eV) stronger, and a height just over 7% lower, than those on graphite, against marks of 25% and 7%. It met our marks on 6 bond lengths in graphene's holes (1.2% off on average; 4 are EXAFS fits of N-doped carbon powders) and on adatoms' sites and magnetism (5 of 6 right, but not Co's site). The search can miss a lower path or minimum. A second one, with other random starts and twice the effort, moved 5 of 58 random cases' barriers by over 0.1 eV: one down by 0.4 eV (53%), and four up by 8 to 14%. Another learned potential led DFT to a barrier over 0.1 eV lower in 2 of 27 (by 4 to 5%), and to such a deeper minimum in 1 of 28 (by 7% of its binding). Cells about twice as large moved 10 barriers by 0.05 eV on average (1.5% of their mean, but 45% of the smallest), and their binding energies by up to 7%, though the cases that depend most on the k-mesh weren't among them. In 4 cases VASP, on the same structures, differed by up to 0.02 eV in the barrier (at most 8%) and up to 0.13 eV in the binding energy (29% of that one)."], "members": [{"member": "graphene", "note": "From above the atom relaxes as far as it does from below, so no barrier was found on the way in. What holds it back is the depth of its minimum. In r²SCAN+rVV10 the opening holds the atom 3.1 eV more tightly than the perfect sheet does, so getting away costs more than passing.", "r²SCAN+rVV10": 0.0}, {"member": "monolayer h-BN", "note": "From above the atom relaxes as far as it does from below, so no barrier was found on the way in. What holds it back is the depth of its minimum. In r²SCAN+rVV10 the opening holds the atom 2.2 eV more tightly than the perfect sheet does, so getting away costs more than passing.", "r²SCAN+rVV10": 0.0}]}, {"quantity": "the atom's binding energy in the deepest minimum that was found at the opening with the sheet's atoms in their places, from the free atom (positive where it binds), in eV", "methods_and_checks": ["Plane-wave PAW DFT in our DFT code, on a neutral, free-standing sheet. r²SCAN+rVV10 (in TaS₂ and NbS₂, rev-vdW-DF2) relaxed the minima and paths, which the learned potential PET-MAD-S 1.6 proposed, and the other functionals are single points at its structures. The barriers are unchecked, as we found no measured one for a metal's passage through a known opening. Against related measurements, mostly on supported sheets or bulk crystals, r²SCAN+rVV10 missed two of our marks. Taking a top under the free atom's energy plus 0.3 eV as passable, it gave 4 of 5 reported outcomes (3 of them inferred with DFT's help), but not the only one that was blocked, Au at bilayer silica. For K on graphene it gave a binding 46% (0.46 eV) stronger, and a height just over 7% lower, than those on graphite, against marks of 25% and 7%. It met our marks on 6 bond lengths in graphene's holes (1.2% off on average; 4 are EXAFS fits of N-doped carbon powders) and on adatoms' sites and magnetism (5 of 6 right, but not Co's site). The search can miss a lower path or minimum. A second one, with other random starts and twice the effort, moved 5 of 58 random cases' barriers by over 0.1 eV: one down by 0.4 eV (53%), and four up by 8 to 14%. Another learned potential led DFT to a barrier over 0.1 eV lower in 2 of 27 (by 4 to 5%), and to such a deeper minimum in 1 of 28 (by 7% of its binding). Cells about twice as large moved 10 barriers by 0.05 eV on average (1.5% of their mean, but 45% of the smallest), and their binding energies by up to 7%, though the cases that depend most on the k-mesh weren't among them. In 4 cases VASP, on the same structures, differed by up to 0.02 eV in the barrier (at most 8%) and up to 0.13 eV in the binding energy (29% of that one)."], "members": [{"member": "graphene", "r²SCAN+rVV10": 3.24, "HSE06+rVV10": 3.31, "rev-vdW-DF2": 3.45, "RPBE": 2.85}, {"member": "monolayer h-BN", "r²SCAN+rVV10": 2.39, "HSE06+rVV10": 2.2, "rev-vdW-DF2": 1.91, "RPBE": 1.49}], "agreement": {"margin": 0.1, "all methods": {"on_each_member's_sign": {"agree": 2, "disagree": 0}, "on_each_pair's_order": {"agree": 1, "disagree": 0}}, "HSE06+rVV10 against r²SCAN+rVV10": {"on_each_member's_sign": {"agree": 2, "disagree": 0}, "on_each_pair's_order": {"agree": 1, "disagree": 0}, "mean_difference": -0.06, "mean_absolute_difference_as_percent_of_the_mean_size": 4.6, "mean_absolute_difference_in_changes_between_members_as_percent_of_their_mean_size": 30.6}, "rev-vdW-DF2 against r²SCAN+rVV10": {"on_each_member's_sign": {"agree": 2, "disagree": 0}, "on_each_pair's_order": {"agree": 1, "disagree": 0}, "mean_difference": -0.135, "mean_absolute_difference_as_percent_of_the_mean_size": 12.3, "mean_absolute_difference_in_changes_between_members_as_percent_of_their_mean_size": 81.2}, "RPBE against r²SCAN+rVV10": {"on_each_member's_sign": {"agree": 2, "disagree": 0}, "on_each_pair's_order": {"agree": 1, "disagree": 0}, "mean_difference": -0.645, "mean_absolute_difference_as_percent_of_the_mean_size": 22.9, "mean_absolute_difference_in_changes_between_members_as_percent_of_their_mean_size": 60.0}}}]}